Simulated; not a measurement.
{"formula": "Ce4PuO10", "space_group": "I4/mmm", "property": "magnetic ground state among collinear orders", "method": {"name": "r²SCAN+U (U = 1 eV on Ce and 1 eV on Pu)", "program": "dft", "known_error": "Our tests don't give its error for the magnetic order of a compound of Np or Pu, and it can choose the wrong order, or give one to a crystal that really has none."}, "notes": ["The moments are spins alone, and a site's is that within a sphere whose radius is about 0.4 of its atom's shortest bond.", "The values with spin–orbit coupling rest on a further run, with no atom moved and the spins started along c. All the others leave it out. A small change in an actinide's spin doesn't show that the coupling matters little.", "The moments on plutonium are the spins alone, without the orbital moment, which opposes the spin and is usually as large or larger. The real moments on plutonium, and their order, may be quite different, or they may vanish.", "In our tests on UO₂, CeO₂ and CeF₃, the gap in r²SCAN+U was about 1 to 3 eV too narrow (against the measured gaps in Chen and Kaltsoyannis, J. Phys. Chem. C 126, 11426, 2022; Lukens et al., Chemical Science, 2023; and Itoh et al., Journal of Luminescence, 2009).", "With spin–orbit coupling a gap in r²SCAN+U is usually too narrow, so it needn't be nearer the real one than the gap without."], "caution": "Some of these results are doubtful; see the notes after them.", "structure": {"cell": {"a": 3.842, "c": 27.166}, "sites": [["Ce", "4e", 0, 0, 0.1999], ["Ce", "4e", 0, 0, 0.4002], ["Pu", "2a", 0, 0, 0], ["O", "4d", 0, 0.5, 0.25], ["O", "8g", 0, 0.5, 0.0495], ["O", "8g", 0, 0.5, 0.1498]], "relaxed_in": "r²SCAN+U (U = 1 eV on Ce and 1 eV on Pu)", "starting_structure": "a guess, made by putting other elements into another crystal's structure, and relaxing or resizing it with learned potentials"}, "values": {"magnetic_order": "antiferromagnetic", "kind_of_order_is_decided_in_this_method": true, "net_moment_μB_per_formula_unit": 0.0, "site_moments_μB": {"Pu": [3.62, -3.62]}, "with_spin_orbit": {"sizes_of_spin_moments_μB": {"Pu": 3.46}}, "without_it_on_the_same_k_points": {"sizes_of_spin_moments_μB": {"Pu": 3.62}}, "list_of_orders": [{"order": "the ground state's order (spins opposed in half of the Pu–Pu pairs at 3.84 Å and all at 13.85 Å)", "energy_meV_per_magnetic_atom": -5.5}, {"order": "spins opposed in half of the Pu–Pu pairs at 3.84 Å and none at 13.85 Å", "energy_meV_per_magnetic_atom": -5.5}, {"order": "spins opposed in all of the Pu–Pu pairs at 3.84 Å and half at 13.85 Å", "energy_meV_per_magnetic_atom": -2.3}, {"order": "parallel spins", "energy_meV_per_magnetic_atom": 0}]}, "ground_state": {"method": "r²SCAN+U", "program": "dft", "energy_above_hull_meV_per_atom": 1}, "notes_on_the_results": {"notes": ["By their coarse meshes of k-points, the list's energies can be several meV off.", "Spins are opposed in half of the Pu–Pu pairs at 3.84 Å and in all at 5.43 Å. The spins form alternating (101) layers, 3.8 Å apart.", "This is the lowest state found from six collinear starts. The list's distances and energies, per Pu, are from rougher runs with fewer k-points, on the structure relaxed from parallel spins. With the full k-points, and relaxed only where that promised a gain, this state lies 5.3 meV per Pu below parallel spins. Relaxing this order promised next to no gain, so its structure is the one to which the parallel start relaxed. The list leaves out further states, from 0.0 up.", "An order of the f orbitals strains the crystal by up to 0.2% and shifts atoms by up to 0.03 Å, which is averaged out in the structure that is given. Before that averaging, Pu has 8 O (6 at 2.33 and 2 at 2.38 Å).", "The electrons with a U may settle in several states, and this is the lowest that a search found in this cell. The orbitals with a U have less symmetry than the starting structure, and the atoms were free to follow. A run that starts from free atoms' orbitals, with high parallel spins, ends instead in a metal. That lies 29 meV per atom above the lowest state that a search of the orbitals finds, with both on a starting guess that a learned potential had relaxed and DFT hadn't."]}}